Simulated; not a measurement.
{"formula": "Os", "space_group": "P6_3/mmc", "property": "electron–phonon coupling and superconductivity", "method": {"name": "Harmonic phonons and their coupling to the electrons by linear response in PBEsol, with spin–orbit coupling, and then the isotropic Eliashberg equations, with an assumed μ* of 0.13, the conventional value (arXiv:cond-mat/9604124), which we take at the phonons' root mean square energy", "program": "dft", "known_error": "In our tests on 11 heavy superconductors it gave 0.4 to 3.4 times the measured transition temperatures, and typically 0.8 times."}, "notes": ["The mesh of phonons stands for a supercell 13 Å wide. The electrons' smearing of 0.4 eV, with which the phonons were calculated, can hide a weak charge-density wave. For the sums over the Fermi surface, the phonons and their coupling were interpolated onto a much denser mesh.", "Our own script gets the gap at 0 K, which is Δ and not 2Δ, from the isotropic transition by Mitrović's fit, the coherence length from that gap, and the penetration depth from λ and the plasma energy, as means over directions for a crystal without defects.", "It's in PBEsol since we don't run r²SCAN's linear response with spin–orbit coupling."], "caution": "Some of these results are doubtful; see the notes after them.", "values": {"electron_phonon_coupling_lambda": 0.4, "three_lowest_branches_share_of_lambda_percent": 55, "most_strongly_coupled_share_of_the_zone_that_gives_half_of_lambda_percent": 36, "superconducting_temperature_K": 0.42, "superconducting_temperature_at_other_mu_star_K": {"0.10": 0.99, "0.16": 0.14}, "superconducting_temperature_anisotropic_K": 0.45, "superconducting_temperature_by_mcmillans_formula_K": 0.47, "superconducting_temperature_by_allen_and_dynes_formula_K": 0.47, "superconducting_gap_meV": 0.064, "london_penetration_depth_nm": 29, "coherence_length_nm": 1800, "sommerfeld_coefficient_with_phonon_enhancement_mJ_per_K2_per_mol_of_formula_units": 2.0, "states_of_both_spins_at_fermi_level_per_eV_per_atom": 0.6, "plasma_energy_eV": 8.1, "root_mean_square_fermi_speed_1e6_m_per_s": 0.76, "coupling_weighted_logarithmic_mean_phonon_energy_meV": 20, "coupling_weighted_root_mean_square_phonon_energy_meV": 21, "lambda_times_mean_square_phonon_energy_meV2": 180, "phonon_energy_below_which_half_of_lambda_lies_meV": 21, "highest_phonon_energy_meV": 28}, "measured": ["The measured resistivity is 8.1 μΩ cm, at 273 K (quoted by Wikipedia).", "The measured superconducting critical temperature is 0.7 K (quoted by Bose et al., arXiv:cond-mat/0207318, 2002).", "A measured resistivity includes scattering by defects, and in a magnet by spins.", "Measured: Sommerfeld coefficient 2.4 mJ/(K²·mol of atoms) (hex).", "Measured: Sommerfeld coefficient 2.3 mJ/(K²·mol of atoms) (heat capacity).", "Measured: Sommerfeld coefficient 2.35 mJ/(K²·mol of atoms) (hcp).", "Measured: electron–phonon coupling constant 0.39 (empirical, from tunnelling, Tc and specific heat).", "Measured: electron–phonon coupling constant 0.39 (by McMillan's formula, from Tc and Debye temperature, mu* = 0.13).", "Measured: superconducting temperature 0.66 K (zero magnetic field).", "Measured: superconducting temperature 0.655 K (hcp).", "Measured: superconducting temperature 0.66 K (hexagonal)."], "structure": {"cell": {"a": 2.738, "c": 4.316}, "sites": [["Os", "2c", "1/3", "2/3", 0.25]], "relaxed_in": "r²SCAN", "starting_structure": "a measured one from the Crystallography Open Database"}, "ground_state": {"method": "r²SCAN", "program": "dft", "energy_above_hull_meV_per_atom": 0, "magnetic_order": "none"}, "notes_on_the_results": {"notes": ["The values aren't for the structure given, but for the one to which it relaxes again in PBEsol without spin–orbit coupling, where its volume is 0.9% smaller.", "The anisotropic transition temperature is from equations that let the gap vary over the Fermi surface, and follow the density of states away from the Fermi level. At a quarter of that temperature, the middle 90% of the states at the Fermi level have gaps of 0.049 to 0.076 meV, a spread of 40% of their mean. With a transition under 1 K, that spread is unsure, and isn't among the values.", "With an eighth of the points on the mesh for the Fermi surface, λ comes out within 1%, and the transition within 0.1 K. The full mesh's density of states is within 3% of the converged one. The phonons' own mesh wasn't refined. The phonons were calculated directly at none of the wavevectors that would double the primitive cell, so an instability there could be missed."]}, "run_times": {"this_property": ["PBEsol single point (2 atoms, 486 k-points): 3 s on 4 vCPUs (AMD EPYC).", "PBEsol relaxation, 2 runs (2 atoms): 5 s (3,888 k-points, 5 steps) and 7 s (9,216 k-points, 4 steps) on 4 vCPUs (AMD EPYC).", "PBEsol+SOC DFPT electron–phonon coupling with its ground state, Boltzmann resistivity and Eliashberg equations (2 atoms, 2,025 k-points, 75-point q-mesh, 38,400-point fine k- and q-mesh): 8.4 min on 60 vCPUs (Intel Xeon).", "Together these used 8.5 vCPU-hours."]}}